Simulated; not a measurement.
{"formula": "CsNbB2O6", "space_group": "Pmn2_1", "property": "point defect", "of": {"defect": "interstitial O"}, "method": {"name": "r²SCAN supercell at one k-point, searched from several starting structures in PBEsol, corrected for its size, and set against HSE06's band edges", "program": "VASP 6.6.1, with our DFT code for the band edges and the permittivity, and pydefect 0.10.1 for the correction"}, "notes": ["Charges from +4 to −2 were calculated, in a supercell of 80 atoms whose images lie 11.0 Å apart. There, at one mean-value k-point, away from Γ, VASP relaxed 24 defect structures with PBEsol, and then, with r²SCAN, the best at each charge that the defect held. A relaxation stops, often at its first step in the second functional, once it is predicted to gain under 4 meV more in the first or 8 meV in the second, and that gain is counted. One that runs out of steps may have up to 50 meV left. The size correction (after Kumagai and Oba) uses a static permittivity of 8.4 to 10.6 by axis.", "Each charge's spin was chosen at a k-point that splits degenerate levels, and in PBEsol unless another came close there, so a higher one may be the true one. Only its likeliest places were calculated, so a lower one may have been missed. Only the nearest neighbours are listed, so longer bonds may be left out.", "The remaining notes are on the crystal's structure and ground state.", "In a wide-gap oxide of Ti, V, Nb, Ta, Mo or W, the gap in r²SCAN is typically 0 to 15% below the measured edge of absorption, by our tests."], "caution": "Some of these results are doubtful; see the notes after them.", "structure": {"cell": {"a": 7.579, "b": 3.996, "c": 9.766}, "sites": [["Cs", "2a", 0, 0.0305, 0], ["Nb", "2a", 0, 0.3859, 0.3897], ["B", "4b", 0.1632, 0.5111, 0.678], ["O", "2a", 0, 0.5346, 0.7439], ["O", "2a", 0, 0.937, 0.3889], ["O", "4b", 0.1765, 0.4408, 0.5429], ["O", "4b", 0.191, 0.4346, 0.2551]], "relaxed_in": "r²SCAN", "starting_structure": "a measured one from the Crystallography Open Database"}, "values": {"stable_charges": null, "transition_levels": null, "formation_energy_with_fermi_level_at_valence_band_top_eV": null, "formation_energy_with_fermi_level_in_mid_gap_eV": null}, "ground_state": {"method": "r²SCAN", "program": "our DFT code", "energy_above_hull_meV_per_atom": 0, "magnetic_order": "none"}, "notes_on_the_results": {"notes": ["The band edges are HSE06's, by our DFT code, 4.8 eV apart. Aligned by the mean electrostatic potential, HSE06's valence-band top lies 0.74 eV below r²SCAN's, and its conduction-band bottom 0.27 eV above r²SCAN's, whose gap is 3.81 eV with the supercell's settings. Unless it is said below, a deep level stays put while those edges move, so its depth changes by that edge's shift.", "The defect's levels aren't settled, since at a charge of +2 the whole cell rearranged. Started from the same rearrangement, the perfect supercell gains nothing that matters in PBEsol, so the rearrangement is the defect's own, and reaches too far for this cell.", "The study goes on without counting those runs of the defect, so none of the numbers below is settled. As the Fermi level rises through the gap, the defect's charge goes from +3 to +1, then 0, then −2. (+3/+1) lies 0.18 eV above the valence-band top and 4.63 eV below the conduction-band bottom. It takes more than one electron at once (negative U), and there the charge +2 lies 0.12 eV higher. (+1/0) lies 1.67 eV above the valence-band top and 3.15 eV below the conduction-band bottom. (0/−2) lies 3.06 eV above the valence-band top and 1.76 eV below the conduction-band bottom. It takes more than one electron at once (negative U), and there the charge −1 lies 0.20 eV higher.", "At a charge of −2, it has 2 B at 1.49 Å, and one O atom has moved 1.0 Å away from it. At a charge of 0, it has 1 O at 1.47 Å, and one O atom has moved 0.9 Å away from it. At a charge of +1, with one unpaired electron and 92% of the atoms' spin on two O, it has 1 O at 1.32 Å, and one O atom has moved 1.0 Å away from it. At a charge of +3, with one unpaired electron and 75% of the atoms' spin on two O, it has 2 O at 1.31 to 1.47 Å, and one Nb atom has moved 0.7 Å away from it.", "Formation energy, not settled: 1.83 eV with the Fermi level in mid-gap (−0.21 eV at the valence-band top and −1.68 eV at the conduction-band bottom), under the conditions of growth that favour the defect most, with a chemical potential, counted from the element at 0 K, of −1.10 eV for O, in equilibrium with O₂ gas at 1000 K and 1 bar. Under the conditions that favour it least, it costs 2.80 eV more. Where the energy is below zero, the defect would form until it had moved the Fermi level.", "At a charge of −2 the defect can capture a hole from the valence-band top, which frees 2.86 eV. Its luminescence isn't settled, since its levels aren't, so these numbers are only for information. The atoms then move, by 3.4 amu^½ Å in mass-weighted distance, and give 1.09 eV to phonons, so the emission peaks at 1.77 eV. Of that relaxation, 0.36 eV is the correction for the cell's size, mostly for the ions' polarisation beyond it. The motion and its forces are only those within the cell. By the forces that set off that motion, the phonons' mean energy is 80 meV, and so the Huang–Rhys factor is 14. That makes the band 0.69 eV wide at half its height in the cold, and 0.73 eV at 300 K. The two states' parabolas cross 0.72 eV up, which is the classical barrier to capture without light. Any error in HSE06's gap passes into these energies. This capture is at the level (−1/−2), 2.86 eV above the valence-band top and 1.96 eV below the conduction-band bottom. That isn't among the levels above, since the state at a charge of −1 misses being stable by 0.20 eV where it comes nearest. In that state, with one unpaired electron and 94% of the atoms' spin on two O, it has 2 B at 1.54 Å, and one O atom has moved 0.9 Å away from it.", "At a charge of +4 and +2 at least one starting structure didn't settle, or rearranged the whole cell, and is left out. That near the valence-band top, and at so high a charge, (+3/+1) may not lie in the gap at all, given the error of the correction for the cell's size.", "These further numbers aren't settled. Another state at a charge of +2 isn't counted, since the whole cell rearranged. If it is counted, then by r²SCAN's own states, at +4, +3, +2, +1, 0, −1 and −2, (+2/+1) lies 0.96 eV above the valence-band top."], "on_the_method": {"known_error": "This sort of defect wasn't checked systematically, but donors' levels deeper than 0.1 eV were 0.4 eV from measured ones on average, and anion vacancies' 0.6 eV; formation energies were 0.5 eV off for Schottky and Frenkel pairs, nearly all in halides, and a like calculation of neutral oxygen vacancies was 0.8 eV off."}}, "run_times": {"this_property": ["Our DFT code, r²SCAN single point (20 atoms, 36 k-points): 16 s on 4 vCPUs (Intel Xeon).", "Our DFT code, HSE06 single point with band energies (20 atoms, 20 k-points, bands at 4 k-points): 45 s on 16 vCPUs (AMD EPYC).", "Our DFT code, r²SCAN single point with band energies (20 atoms, 72 k-points, bands at 4 k-points): 23 s on 4 vCPUs (AMD EPYC).", "Our DFT code, r²SCAN DFPT Γ-point phonons, permittivity and Born charges with their ground state (20 atoms, 36 k-points, further k-points of its own for the field's response): 57 s on 16 vCPUs (AMD EPYC).", "pydefect, finite-size charge corrections, 28 runs: 2 to 3 s each on 4 vCPUs (AMD EPYC), summing to 65 s.", "Its runs, timed or not, include those on the perfect crystal, and any on an element, but not those behind its hull of competing phases."]}}